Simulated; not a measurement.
{"material": "amorphous SiO₂/largely crystalline HfO₂ with an oxide layer of Po", "family": "dipole layers between amorphous silica and largely crystalline hafnia", "design": {"dopant": "Po", "codopant": null, "share": 50}, "added_cations_1e14_per_cm2": {"Po": 7.26}, "method": "Learned potentials made this structure. NEP89 quenched the two films, and PET-MAD relaxed them, and then, with every mass set to 25 u, melted the middle of the stack at 5000 K, held it at 3200 K for 4.5 ps, cooled it to 1400 K in 9 ps and then to 100 K, and relaxed it. r²SCAN at 500 eV (PAW, Γ point, dipole correction) then relaxed it for up to 12 steps, towards 0.12 eV/Å. Atoms tagged 0 stayed where the potentials put them, and those tagged 2 moved as one body. The undoped stacks' and crystalline oxides' values were calculated beforehand in the DFT code, with the same PAW files. A threshold shift is the vacuum step of a blank, which is the same stack with a layer of HfO₂, less this stack's.", "check_against_measurements": "This method missed its check: for six elements, differences between mean shifts were 0.32 V off, where 0.25 was allowed and predicting no change gives 0.44. That supports a large change's direction, and not its size. The other quantities are unchecked. No measured shift was compared for Po.", "limits": "There is no silicon channel, gate metal or fixed charge, and the layer was put at the interface by hand. The potentials have no explicit long-range electrostatics. PET-MAD's energies favour large dipoles more than r²SCAN's do, so it probably exaggerates differences between layers. The slab's free faces can set its gap. The melt's height is fixed by an assumed volume for each oxide, which the added thickness mostly repeats.", "note": "This is one small glass. Its step scatters from glass to glass by 0.6 to 1.2 V, depending on the layer, so only the mean of many is a prediction. A state's shares are as the DFT code divides it among the atoms, and another division would give other shares.", "zero_of_the_shifts": "The blank only adds HfO₂ to HfO₂, which should shift nothing, yet its vacuum step lies 0.26 ± 0.05 V from that of the stack with no layer, for an unknown cause. So the zero of these shifts is unsure by about that much, and those from the blank were mostly more negative than the measured ones.", "threshold_shift_of_all_cells_V": {"mean": -0.785, "standard_error": 0.059, "cells": 126, "mean_from_the_stack_with_no_layer": -0.517}, "r2SCAN": {"vacuum_step_hafnia_less_silica_eV": -1.045, "slab_gap_eV": 3.249, "highest_filled_state_shares": {"Si": 0.0, "O": 0.87, "Hf": 0.04, "Po": 0.09}, "lowest_empty_state_shares": {"Si": 0.02, "O": 0.49, "Hf": 0.07, "Po": 0.42}, "threshold_shift_V": -0.348, "largest_force_left_eV_per_angstrom": 5.619, "dopants": {"Po": {"effective_coordination_number": 3.96, "oxygen_bond_angstrom": 2.103, "share_of_its_oxygens_on_Si": 0.36, "share_of_its_oxygens_on_Hf": 0.58}}, "Si_O_Si_bridges": 41, "oxygens_on_one_Si": 14, "O_O_bonds": 0}, "structure_from_the_learned_potentials": {"cell_angstrom": [10.5, 10.5, 29.0], "elements": "Si O O O O O O O O O Si Si O Si O O O O O Si O O Si Si Si O O Si O O O O O Si Si Si Si O O O Si O Si O O Si O Si O O O O O O O Si Si O O Si O Si Si O O Si O O O O O Si Hf Hf O Hf Hf O O O Hf O Hf O O O O O O O O O O O Hf Hf O O O O O O O O O O O Hf O O O Hf O Hf Hf O Hf O O Hf O Hf Hf O O Hf O O Hf O O Hf Hf O Hf O O O Hf O Hf O O Hf O O Po O O O Po O Po Po O O O Po O O O Po O O Po O Po O", "tags": "010010000000111110100001100110100011110101010110101010110010011000011110111212122212222222211122112221121221121212111212122211122111212111121221111111111111111111111111", "positions_angstrom": [[1.001, 0.464, 6.006], [0.445, 8.916, 9.681], [0.733, 9.462, 5.379], [10.414, 1.648, 5.664], [4.182, 3.738, 11.726], [9.079, 9.995, 8.343], [3.467, 5.588, 7.218], [7.79, 6.24, 5.018], [2.524, 7.428, 5.393], [0.857, 7.606, 7.331], [3.625, 1.691, 6.47], [9.263, 5.832, 5.6], [8.826, 7.268, 10.399], [4.766, 9.594, 15.08], [4.707, 1.978, 9.785], [6.836, 5.88, 11.513], [4.942, 8.265, 11.842], [1.061, 4.887, 7.567], [2.467, 1.867, 11.189], [0.24, 6.236, 7.96], [2.949, 3.075, 6.956], [9.174, 3.035, 7.697], [0.988, 7.881, 5.728], [8.212, 5.778, 10.73], [9.54, 3.78, 12.486], [4.939, 6.402, 5.07], [7.831, 2.153, 5.64], [0.893, 1.53, 11.49], [0.46, 6.324, 9.541], [4.55, 7.909, 7.15], [6.4, 1.064, 11.905], [6.599, 3.22, 7.697], [0.977, 0.293, 7.612], [2.572, 4.368, 7.83], [7.777, 1.739, 11.356], [0.101, 10.307, 8.921], [10.437, 7.576, 10.445], [7.04, 9.129, 10.2], [10.41, 6.859, 5.008], [3.359, 9.289, 14.294], [3.802, 6.824, 6.185], [7.791, 2.309, 9.856], [9.294, 2.764, 6.074], [8.077, 4.831, 9.404], [5.089, 1.95, 5.802], [5.479, 8.626, 10.367], [2.901, 3.936, 9.383], [7.906, 3.385, 8.675], [0.194, 2.965, 11.71], [3.947, 0.714, 7.703], [5.734, 0.007, 14.149], [9.305, 6.053, 7.225], [0.383, 0.909, 10.075], [6.349, 5.993, 7.18], [0.556, 7.59, 11.912], [3.55, 2.883, 10.495], [7.565, 9.588, 8.674], [6.233, 4.165, 5.243], [0.788, 0.7, 12.937], [6.339, 5.727, 5.573], [6.504, 0.295, 8.448], [4.966, 0.613, 8.939], [10.489, 10.442, 14.222], [2.498, 0.951, 5.558], [7.126, 8.416, 7.655], [6.422, 2.822, 6.11], [9.533, 4.225, 5.348], [9.357, 5.2, 11.745], [5.466, 7.263, 9.446], [8.752, 0.458, 11.524], [4.515, 9.796, 9.791], [5.906, 7.376, 7.885], [1.874, 2.746, 19.924], [8.953, 2.871, 19.731], [7.019, 4.104, 20.379], [8.868, 6.952, 23.563], [5.438, 8.119, 19.885], [1.864, 8.206, 21.979], [1.785, 5.878, 18.211], [1.868, 0.231, 22.174], [3.617, 9.618, 22.463], [5.367, 8.206, 21.981], [6.935, 5.465, 18.791], [0.12, 5.802, 23.987], [3.617, 2.995, 23.934], [8.867, 5.479, 22.177], [0.117, 8.242, 23.936], [5.366, 2.955, 21.978], [7.113, 2.994, 23.933], [7.117, 8.244, 23.938], [3.618, 0.555, 23.987], [8.47, 6.845, 18.203], [3.541, 4.144, 20.299], [0.047, 3.983, 16.706], [3.618, 4.367, 22.462], [0.117, 9.616, 22.465], [2.924, 6.692, 13.026], [5.469, 3.958, 18.287], [0.118, 2.993, 23.932], [7.116, 0.554, 23.992], [1.868, 2.956, 21.978], [2.596, 1.695, 16.013], [0.162, 3.998, 20.338], [3.618, 5.804, 23.99], [3.689, 9.16, 20.318], [8.866, 8.206, 21.981], [5.369, 0.23, 22.173], [5.759, 4.671, 15.585], [9.044, 9.53, 18.378], [5.366, 5.481, 22.174], [6.265, 6.088, 16.908], [7.117, 9.617, 22.467], [10.47, 6.956, 19.674], [1.869, 6.951, 23.561], [5.41, 2.613, 19.832], [0.206, 0.479, 15.766], [7.152, 0.186, 18.367], [8.866, 0.23, 22.178], [10.245, 6.869, 16.23], [5.368, 1.702, 23.561], [7.119, 9.5, 20.309], [8.867, 1.702, 23.562], [5.367, 6.952, 23.563], [7.116, 5.805, 23.987], [3.512, 1.504, 19.891], [3.427, 0.94, 17.74], [8.771, 1.679, 17.772], [0.118, 0.554, 23.988], [1.868, 1.703, 23.561], [0.176, 9.437, 20.357], [2.626, 3.063, 18.106], [10.404, 0.332, 17.812], [7.116, 4.368, 22.462], [0.217, 1.639, 19.358], [0.118, 4.367, 22.462], [3.695, 4.791, 16.231], [4.674, 6.465, 19.124], [7.265, 1.662, 19.89], [8.767, 8.074, 19.835], [1.87, 5.481, 22.171], [10.276, 5.726, 17.889], [3.613, 8.245, 23.933], [8.866, 2.956, 21.979], [3.518, 4.961, 18.334], [7.597, 3.992, 15.736], [4.264, 10.174, 16.486], [4.796, 5.761, 11.988], [8.155, 2.955, 12.387], [4.919, 2.884, 14.969], [5.391, 1.2, 18.266], [2.986, 3.284, 14.952], [8.694, 4.406, 18.49], [7.321, 9.926, 12.88], [9.233, 2.869, 15.701], [5.454, 5.459, 13.824], [8.879, 0.112, 14.112], [0.644, 8.916, 14.109], [2.593, 8.582, 12.575], [5.541, 8.161, 15.276], [1.831, 10.141, 18.2], [8.377, 7.699, 14.113], [1.746, 8.312, 19.674], [9.954, 4.095, 14.018], [7.077, 6.887, 20.247], [10.188, 6.955, 14.186], [7.341, 10.209, 16.415], [7.27, 8.133, 16.362], [6.22, 8.747, 18.13]]}, "structure_after_r2SCAN": {"cell_angstrom": [10.5, 10.5, 29.0], "elements": "Si O O O O O O O O O Si Si O Si O O O O O Si O O Si Si Si O O Si O O O O O Si Si Si Si O O O Si O Si O O Si O Si O O O O O O O Si Si O O Si O Si Si O O Si O O O O O Si Hf Hf O Hf Hf O O O Hf O Hf O O O O O O O O O O O Hf Hf O O O O O O O O O O O Hf O O O Hf O Hf Hf O Hf O O Hf O Hf Hf O O Hf O O Hf O O Hf Hf O Hf O O O Hf O Hf O O Hf O O Po O O O Po O Po Po O O O Po O O O Po O O Po O Po O", "tags": "010010000000111110100001100110100011110101010110101010110010011000011110111212122212222222211122112221121221121212111212122211122111212111121221111111111111111111111111", "positions_angstrom": [[1.001, 0.464, 6.006], [0.445, 8.925, 9.712], [0.733, 9.462, 5.379], [10.414, 1.648, 5.664], [4.363, 3.856, 11.579], [9.079, 9.995, 8.343], [3.467, 5.588, 7.218], [7.79, 6.24, 5.018], [2.524, 7.428, 5.393], [0.857, 7.606, 7.331], [3.625, 1.691, 6.47], [9.263, 5.832, 5.6], [8.923, 7.252, 10.556], [5.441, 9.451, 14.97], [4.734, 1.982, 9.763], [6.984, 5.796, 11.585], [5.142, 8.194, 11.881], [1.061, 4.887, 7.567], [2.514, 1.983, 11.154], [0.24, 6.236, 7.96], [2.949, 3.075, 6.956], [9.174, 3.035, 7.697], [0.988, 7.881, 5.728], [8.325, 5.723, 10.734], [9.554, 3.713, 12.536], [4.939, 6.402, 5.07], [7.831, 2.153, 5.64], [1.007, 1.456, 11.465], [0.476, 6.32, 9.529], [4.55, 7.909, 7.15], [6.432, 0.914, 11.773], [6.599, 3.22, 7.697], [0.977, 0.293, 7.612], [2.572, 4.368, 7.83], [7.756, 1.758, 11.391], [0.113, 10.299, 8.915], [10.55, 7.557, 10.495], [7.104, 9.096, 10.19], [10.41, 6.859, 5.008], [4.02, 9.434, 14.184], [3.802, 6.824, 6.185], [7.845, 2.346, 9.895], [9.294, 2.764, 6.074], [8.079, 4.861, 9.37], [5.089, 1.95, 5.802], [5.534, 8.575, 10.387], [2.919, 3.97, 9.369], [7.906, 3.385, 8.675], [0.203, 2.743, 11.984], [3.947, 0.714, 7.703], [6.456, 0.031, 14.263], [9.305, 6.053, 7.225], [0.413, 0.924, 10.048], [6.349, 5.993, 7.18], [0.828, 7.489, 11.885], [3.625, 2.955, 10.456], [7.565, 9.588, 8.674], [6.233, 4.165, 5.243], [1.075, 0.39, 12.732], [6.339, 5.727, 5.573], [6.504, 0.295, 8.448], [4.965, 0.594, 8.95], [10.886, 10.074, 14.021], [2.498, 0.951, 5.558], [7.126, 8.416, 7.655], [6.422, 2.822, 6.11], [9.533, 4.225, 5.348], [9.512, 5.024, 11.613], [5.506, 7.237, 9.45], [8.853, 0.566, 11.636], [4.568, 9.76, 9.819], [5.906, 7.376, 7.885], [2.712, 2.613, 19.902], [9.865, 2.76, 19.654], [7.914, 3.973, 20.27], [9.796, 6.799, 23.506], [6.399, 8.094, 19.854], [2.792, 8.053, 21.921], [2.641, 5.92, 18.196], [2.796, 0.078, 22.116], [4.545, 9.465, 22.405], [6.295, 8.053, 21.923], [7.834, 5.409, 18.709], [1.048, 5.649, 23.929], [4.545, 2.842, 23.876], [9.795, 5.326, 22.12], [1.045, 8.089, 23.878], [6.294, 2.803, 21.92], [8.041, 2.841, 23.876], [8.044, 8.092, 23.881], [4.546, 0.402, 23.93], [9.349, 6.799, 18.0], [4.423, 3.992, 20.246], [0.838, 3.753, 16.567], [4.545, 4.214, 22.405], [1.045, 9.464, 22.408], [3.191, 6.667, 13.403], [6.255, 3.855, 18.25], [1.046, 2.841, 23.874], [8.044, 0.402, 23.934], [2.796, 2.804, 21.92], [2.62, 1.139, 16.835], [1.066, 3.866, 20.272], [4.546, 5.651, 23.932], [4.616, 9.08, 20.188], [9.794, 8.053, 21.923], [6.297, 0.078, 22.116], [6.302, 4.078, 15.981], [10.1, 9.52, 18.276], [6.294, 5.328, 22.117], [7.172, 5.771, 16.752], [8.045, 9.464, 22.41], [11.303, 6.806, 19.548], [2.797, 6.798, 23.503], [6.368, 2.469, 19.737], [0.564, 0.321, 15.461], [8.126, -0.003, 18.196], [9.794, 0.077, 22.121], [11.193, 6.513, 16.035], [6.296, 1.549, 23.504], [8.068, 9.405, 20.222], [9.795, 1.55, 23.505], [6.295, 6.799, 23.506], [8.044, 5.652, 23.93], [4.335, 1.401, 19.687], [4.364, 0.496, 17.803], [9.779, 1.567, 17.619], [1.046, 0.402, 23.93], [2.796, 1.551, 23.503], [1.084, 9.196, 20.355], [3.268, 3.252, 18.01], [11.535, 0.25, 17.553], [8.044, 4.215, 22.405], [1.162, 1.478, 19.254], [1.046, 4.215, 22.404], [4.416, 4.892, 16.432], [5.672, 6.417, 19.105], [8.248, 1.552, 19.724], [9.713, 8.033, 19.71], [2.798, 5.329, 22.113], [11.114, 5.632, 17.763], [4.541, 8.092, 23.875], [9.794, 2.803, 21.921], [4.379, 5.083, 18.462], [8.039, 3.169, 16.075], [5.085, 9.755, 16.52], [5.141, 5.558, 12.503], [8.126, 2.944, 12.471], [4.993, 2.247, 16.192], [6.327, 0.984, 18.27], [3.136, 3.111, 16.174], [9.592, 4.312, 18.419], [7.553, 9.816, 12.678], [9.866, 2.548, 15.69], [5.943, 4.565, 14.051], [9.325, -0.694, 13.847], [1.294, 8.681, 14.116], [2.944, 8.505, 12.74], [6.294, 8.021, 14.919], [2.692, 9.616, 18.225], [8.984, 7.112, 14.231], [2.624, 8.072, 19.656], [9.971, 4.232, 14.018], [8.054, 6.804, 20.146], [10.819, 6.447, 14.064], [8.226, 10.034, 16.299], [7.995, 7.934, 16.098], [7.127, 8.608, 18.043]]}, "run_times": ["melt and quench of 2 cells with the learned potential PET-MAD, 64 runs (168 atoms): 2,073 to 5,626 s each on 4 vCPUs (AMD EPYC, Intel Xeon).", "r²SCAN relaxation, 128 runs (168 atoms): 518 to 2,267 s each on 16 vCPUs (AMD EPYC, Intel Xeon).", "HSE06 single point, 4 runs (168 atoms): 678 to 897 s each on 16 vCPUs (AMD EPYC)."]}